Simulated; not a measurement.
{"reaction": "TiCl3(NEtMe) → TiCl2(NEtMe) + Cl", "what": "Loss of Cl from trichloro(ethylmethylamido)titanium as a radical, in the gas", "ligands": {"NEtMe": "ethylmethylamido"}, "about": "Each species is calculated as one uncharged molecule in vacuum, in its lowest form found, whatever its form in a real solid, liquid or vapour. Molecules are chosen to fill series, and some have never been made.", "series": ["Loss of Cl from MCl3(NEtMe) as a radical, in the gas", "Loss of X from Ti(NEtMe)X3 as a radical, in the gas", "Loss of Cl from TiCl3Z as a radical, in the gas"], "method": {"program": "The DFT code, in Gaussian basis sets, with all electrons and scalar relativity (X2C).", "structures": "Shapes, conformers and spins were searched with the learned potential OrbMol-v2. The lowest few of each spin were then relaxed in PBE0-D3(BJ), which also gave the harmonic vibrations. That used x2c-TZVPPall on C and H, and the energies' basis on other atoms.", "energies": "Single points on those structures, each with a search for lower electronic states, in x2c-TZVPPall (quadruple zeta from K on) with added diffuse functions, and with no counterpoise correction. Open shells are unrestricted, and so is a singlet where that lowers it. Each species has the spin that is lowest in ωB97M-V, which is the main method. ωB97M(2) is a double hybrid. Its second-order term can fail badly for a partly filled d shell, above all in the first row.", "CCSD(T)": "On restricted Hartree–Fock orbitals, in x2c-TZVPPall, plus MP2's change on going to x2c-QZVPPall with added diffuse functions. Hf to Hg instead have cc-pwCVTZ-PP and cc-pwCVQZ-PP, with core potentials. The valence is correlated, with any shells just under it, and the rest is frozen. It isn't extrapolated to a complete basis.", "thermal_terms": "An ideal gas at 1 bar, of rigid rotors with PBE0-D3(BJ)'s unscaled harmonic vibrations. The entropy of modes under about 100 cm⁻¹ is damped by Grimme's formula. Only one conformer counts, so entropies and free energies of floppy molecules are rough. All the methods share these terms, and the spin–orbit shift.", "charges_and_bond_orders": "Intrinsic charges and spin populations come from the DFT code's own form of intrinsic atomic orbitals, and bond orders are Wiberg–Mayer indices in similar orbitals.", "spin_orbit_coupling": "Only degenerate radicals' first-order lowering is counted, from their PBE0 orbitals, or for a free atom from the DFT code's built-in PBE atom."}, "check_against_measurements": "On 30 measured transition metals' bond enthalpies (nearly all to F, Cl or methyl, and none of them to Zr or Hf), ωB97M-V is off by a mean of 18 kJ/mol (4.8%), and passes the marks that were set beforehand. Its changes between like molecules are 23% off, and 47 of the 49 clear ones have the right sign. The other methods' mean errors are PBE0-D3(BJ) 3.7%, r²SCAN-D4 6.2%, ωB97M(2) 5.3%, CCSD(T) 3.8% on 25. CCSD(T)'s leaves out 1 case with a free Cu atom or opposed spins, withheld by a rule made after this check showed that such values can be far off.", "check_of_the_search": "Of 139 random reactions that were searched again, with 2.5 times the effort and other random starts, 0 of 263 species and 2 of 32 saddles came out over 4 kJ/mol lower. The largest fall in a barrier was 41 kJ/mol (13%). The reaction enthalpies moved by a mean of 0.1 kJ/mol (0.04%). That leaves out 1 whose repeat hadn't ended.", "products_less_reactants": {"enthalpy_at_298_K_kJ_per_mol": {"ωB97M-V": 386.7, "PBE0-D3(BJ)": 399.2, "r²SCAN-D4": 429.3, "ωB97M(2)": 411.3, "CCSD(T)": 409.1}, "agreement": "The 5 values agree on its sign. They span 43 kJ/mol, or 11% of ωB97M-V's.", "its_parts_kJ_per_mol": {"ωB97M-V electronic energy": 393.1, "spin–orbit shift": -3.7, "PBE0-D3(BJ) zero-point energy": -5.4, "heating to 298 K": 2.6}, "PBE0-D3(BJ)_entropy_at_298_K_J_per_mol_K": 145, "ωB97M-V_Gibbs_energy_at_1_bar_kJ_per_mol": {"298 K": 344, "500 K": 314, "700 K": 285}, "D3(BJ)_dispersion's_part_of_PBE0's_value_kJ_per_mol": 11.9}, "the_broken_bond_in_PBE0-D3(BJ)": {"ligand": "Cl", "distances_Å": {"Ti–Cl": 2.208}, "bond_order": 0.93, "relaxed_force_constant_N_per_m": 228, "ligand's_intrinsic_charge_e": -0.4, "ligand's_Bader_charge_e": -0.6, "electronic_energy_to_part_the_unrelaxed_fragments_kJ_per_mol": 440, "their_relaxation_afterwards_kJ_per_mol": {"the rest": -34, "the ligand": 0}}, "ceilings_on_the_rate": {"method": "A rough ceiling, as no path was searched: the equilibrium constant, times the rate at which the two products would rejoin if every collision of hard spheres 5 Å across did so, and at most kT/h. A barrier to rejoining, a change of spin or the need to line up makes the real rate lower, perhaps by powers of ten. It's the forward rate alone, in the high-pressure limit, so a small molecule at a reactor's pressure can be far slower, and a surface far faster. The rates aren't checked against measurements, and an error of 10 kJ/mol changes one 8-fold at 300 °C. The methods share their entropies, whose error can be tenfold too, and isn't in the spread.", "200 °C": {"log10_of_the_rate_per_s": {"ωB97M-V": -25.3, "PBE0-D3(BJ)": -26.7, "r²SCAN-D4": -30.0, "ωB97M(2)": -28.0, "CCSD(T)": -27.8}, "spread_across_methods_in_powers_of_ten": 4.7, "in_ωB97M-V": {"set_by": "the products' parting", "ΔH_kJ_per_mol": 387, "log10_of_the_prefactor_of_exp(−ΔH/RT)_per_s": 17.4}}, "300 °C": {"log10_of_the_rate_per_s": {"ωB97M-V": -17.9, "PBE0-D3(BJ)": -19.0, "r²SCAN-D4": -21.8, "ωB97M(2)": -20.1, "CCSD(T)": -19.9}, "spread_across_methods_in_powers_of_ten": 3.9, "in_ωB97M-V": {"set_by": "the products' parting", "ΔH_kJ_per_mol": 387, "log10_of_the_prefactor_of_exp(−ΔH/RT)_per_s": 17.4}}, "400 °C": {"log10_of_the_rate_per_s": {"ωB97M-V": -12.7, "PBE0-D3(BJ)": -13.7, "r²SCAN-D4": -16.0, "ωB97M(2)": -14.6, "CCSD(T)": -14.4}, "spread_across_methods_in_powers_of_ten": 3.3, "in_ωB97M-V": {"set_by": "the products' parting", "ΔH_kJ_per_mol": 386, "log10_of_the_prefactor_of_exp(−ΔH/RT)_per_s": 17.3}}}, "species": [{"species": "TiCl3(NEtMe)", "name": "trichloro(ethylmethylamido)titanium", "formula": "C3H8Cl3NTi", "spin": "singlet", "starts_relaxed": {"by the learned potential": 24, "by DFT, until clearly higher": 2}, "in_PBE0-D3(BJ)": {"bonds_to_the_centre": [{"ligand": "Cl", "count": 2, "distances_Å": {"Ti–Cl": 2.207}, "bond_order": 0.93, "relaxed_force_constant_N_per_m": 230, "ligand's_intrinsic_charge_e": -0.4}, {"ligand": "Cl", "count": 1, "distances_Å": {"Ti–Cl": 2.189}, "bond_order": 1.01, "relaxed_force_constant_N_per_m": 242, "ligand's_intrinsic_charge_e": -0.36}, {"ligand": "NEtMe", "count": 1, "distances_Å": {"Ti–N": 1.823}, "bond_order": 1.21, "relaxed_force_constant_N_per_m": 395, "ligand's_intrinsic_charge_e": -0.08}], "angles_degrees": {"Cl–Ti–Cl": [110, 111, 112], "Cl–Ti–N": [107, 108]}, "centre's_charge_e": {"intrinsic": 1.22, "Bader": 2.07}, "dipole_moment_D": 4.28, "highest_filled_level_eV": -7.59, "orbital_gap_eV": 4.8, "zero_point_energy_kJ_per_mol": 301.4, "entropy_at_298_K_J_per_mol_K": 463, "strongest_harmonic_infrared_bands_[cm⁻¹,km/mol]": [[482, 146], [492, 141], [641, 54], [1021, 66], [3017, 62]], "atoms_Å": "Ti 0.000 0.000 0.000; Cl -0.877 -1.426 -1.439; Cl 0.336 1.959 -0.917; Cl 1.854 -0.828 0.867; C -0.954 -0.999 3.506; C -1.438 -1.020 2.069; N -1.197 0.228 1.355; C -1.960 1.370 1.796; H -1.121 -1.973 3.968; H -1.485 -0.254 4.099; H 0.114 -0.779 3.544; H -2.510 -1.250 2.012; H -0.932 -1.832 1.532; H -3.031 1.141 1.771; H -1.693 1.654 2.818; H -1.770 2.221 1.145"}}, {"species": "TiCl2(NEtMe)", "name": "dichloro(ethylmethylamido)titanium", "formula": "C3H8Cl2NTi", "spin": "doublet", "⟨S²⟩_in_ωB97M-V": 0.755, "starts_relaxed": {"by the learned potential": 32, "by DFT, until clearly higher": 2}, "in_PBE0-D3(BJ)": {"bonds_to_the_centre": [{"ligand": "Cl", "count": 2, "distances_Å": {"Ti–Cl": 2.227}, "bond_order": 0.88, "relaxed_force_constant_N_per_m": 211, "ligand's_intrinsic_charge_e": -0.47}, {"ligand": "NEtMe", "count": 1, "distances_Å": {"Ti–N": 1.859}, "bond_order": 1.14, "relaxed_force_constant_N_per_m": 360, "ligand's_intrinsic_charge_e": -0.21}], "angles_degrees": {"Cl–Ti–Cl": [124], "Cl–Ti–N": [118]}, "centre's_charge_e": {"intrinsic": 1.15, "Bader": 1.77}, "centre's_intrinsic_spin_population": 1.11, "dipole_moment_D": 3.93, "highest_filled_level_eV": -6.38, "orbital_gap_eV": 4.36, "zero_point_energy_kJ_per_mol": 296.1, "entropy_at_298_K_J_per_mol_K": 443, "strongest_harmonic_infrared_bands_[cm⁻¹,km/mol]": [[485, 146], [626, 66], [913, 53], [1021, 85], [3007, 98]], "atoms_Å": "Ti 0.000 0.000 0.000; Cl -1.034 1.964 0.180; Cl -0.836 -1.924 0.750; C 3.653 -1.411 -0.191; C 2.399 -1.271 -1.037; N 1.672 -0.031 -0.812; C 2.342 1.158 -1.293; H 4.379 -0.626 -0.406; H 4.134 -2.370 -0.391; H 3.407 -1.368 0.872; H 2.655 -1.340 -2.103; H 1.728 -2.109 -0.824; H 2.565 1.069 -2.363; H 3.282 1.339 -0.763; H 1.709 2.036 -1.153"}}, {"species": "Cl", "name": "chlorine atom", "formula": "Cl", "smiles": "[Cl]", "spin": "doublet", "⟨S²⟩_in_ωB97M-V": 0.752}], "run_times": ["search over shapes, conformers and spins, with the learned potential OrbMol-v2, 2 runs (15 to 16 atoms): 64 to 85 s each on 4 vCPUs (AMD EPYC).", "PBE0-D3(BJ) relaxations and vibrations, in the DFT code, 2 runs (15 to 16 atoms): 308 to 643 s each on 8 vCPUs (AMD EPYC, Intel Xeon).", "single points in four functionals, with PBE0's charges and bond orders, in the DFT code, 2 runs (15 to 16 atoms): 161 to 319 s each on 8 vCPUs (AMD EPYC).", "PBE0-D3(BJ) relaxations and vibrations, in the DFT code (1 atoms): 5 s on 4 vCPUs (Intel Xeon).", "single points in four functionals, with PBE0's charges and bond orders, in the DFT code (1 atoms): 7 s on 4 vCPUs (Intel Xeon).", "CCSD(T) in a triple-zeta basis, and MP2 in a quadruple-zeta one, in the DFT code (16 atoms): 532 s on 16 vCPUs (AMD EPYC).", "CCSD(T) in a triple-zeta basis, and MP2 in a quadruple-zeta one, in the DFT code, in which at least one calculation stopped for want of memory (15 atoms): 385 s on 16 vCPUs (AMD EPYC).", "CCSD(T) in a triple-zeta basis, and MP2 in a quadruple-zeta one, in the DFT code (15 atoms): 1,129 s on 32 vCPUs (AMD EPYC).", "CCSD(T) in a triple-zeta basis, and MP2 in a quadruple-zeta one, in the DFT code (1 atoms): 4 s on 4 vCPUs (AMD EPYC).", "PBE0-D3(BJ) single points of the two unrelaxed fragments, in the DFT code (15 atoms): 27 s on 4 vCPUs (AMD EPYC)."]}